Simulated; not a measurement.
{"formula": "K3MnN3", "space_group": "C2/m", "property": "relaxed structure and formation energy", "method": {"name": "r²SCAN", "program": "dft", "known_error": "On compounds other than oxides and halides in our tests, it missed measured formation enthalpies by 0.06 eV per atom and volumes by 1.6% on average. Its competing phases and elements may have used any of our builds. Put on one zero, their energies agreed within 0.13 meV per atom in nine of ten, but about one magnetic run in fifty ended in another state."}, "notes": ["A learned potential took the relaxation's first steps, and DFT finished it. No distortion of lower symmetry was looked for, except any that an order of spins or orbitals brings, so the crystal may be unstable against one.", "The hull is built from a list of measured and predicted phases of these elements, in the same method. Most of those were relaxed by a learned potential and then loosely by DFT, which in a few left the potential's cell as it was.", "In our tests the cohesive energies of 22 transition metals missed by 0.4 eV per atom on average, and a compound carries its elements' errors in proportion.", "A label such as K1 counts that element's sites, in the structure's order.", "The formation energy is relative to bcc K, antiferromagnetic δ-Mn (lower in r²SCAN than its usual form) and N₂ molecules.", "Our list of phases has no other structure of this formula, so none was compared.", "The gap in r²SCAN is typically 20 to 30% too narrow, by our tests."], "structure": {"cell": {"a": 7.202, "b": 11.054, "c": 6.415, "beta": 104.59}, "sites": [["K", "4g", 0, 0.1776, 0], ["K", "4h", 0, 0.2723, 0.5], ["K", "4i", 0.381, 0, 0.1534], ["Mn", "4i", 0.1533, 0, 0.6375], ["N", "4i", 0.0933, 0, 0.3415], ["N", "8j", 0.2324, 0.3768, 0.2516]], "relaxed_in": "r²SCAN", "before_relaxation": {"source": "a guess, made by putting other elements into another crystal's structure, and relaxing or resizing it with learned potentials", "space_group": "C2/m", "cell": {"a": 7.198, "b": 11.171, "c": 6.407, "beta": 104.48}, "sites": [["K", "4g", 0, 0.178, 0], ["K", "4h", 0, 0.2696, 0.5], ["K", "4i", 0.3798, 0, 0.1559], ["Mn", "4i", 0.1574, 0, 0.6373], ["N", "4i", 0.0897, 0, 0.3402], ["N", "8j", 0.2276, 0.3767, 0.2538]]}}, "values": {"formation_energy_eV_per_atom": -0.31, "energy_above_hull_meV_per_atom": 0, "cohesive_energy_eV_per_atom": 3.19, "band_gap_eV": 1.17, "gap_is_direct": false, "least_direct_gap_eV": 1.19, "density_g_per_cm3": 2.88, "volume_Å3_per_atom": 17.65, "magnetic_order": "none", "dimensions_of_bonding": 3, "is_polar": false, "nearest_neighbours_Å": {"Mn–N": 1.66, "K–N": 2.65}, "neighbours": {"K1": "6 N (2 at 2.87, 2 at 2.89 and 2 at 2.98 Å)", "K2": "6 N (2 at 2.72, 2 at 2.83 and 2 at 3.30 Å) and 2 Mn at 3.25 Å [2 more N at 3.80 Å]", "K3": "5 N (1 at 2.65, 2 at 2.80 and 2 at 2.86 Å)", "Mn": "4 N (2 at 1.66, 1 at 1.81 and 1 at 1.84 Å) and 1 Mn at 2.45 Å [MnN₄ tetrahedron, uneven bonds, angles 96 to 114°]", "N1": "2 Mn at 1.81 and 1.84 Å (84° apart) and 5 K (1 at 2.65, 2 at 2.89 and 2 at 3.30 Å)", "N2": "1 Mn at 1.66 Å and 6 K at 2.72 to 2.98 Å"}, "shortest_distances_of_other_pairs_Å": {"K–K": 2.92}, "lowest_mixture_of_other_formulas": [{"formula": "K3Mn2N4", "space_group": "Imma", "share_of_atoms": 0.643, "formation_energy_eV_per_atom": -0.346, "structure_is_from": "Alexandria"}, {"formula": "KN2", "space_group": "C2/m", "share_of_atoms": 0.214, "formation_energy_eV_per_atom": -0.21, "structure_is_from": "Alexandria"}, {"formula": "K", "share_of_atoms": 0.143}], "energy_above_that_mixture_meV_per_atom": -43}, "notes_on_the_results": {"notes": ["Through its 4 N, Mn shares an edge with 1 Mn. That count leaves out K.", "The relaxed crystal is itself among the listed phases, one built by analogy with a form of K₃FeO₃.", "No moments survive from a start with parallel spins.", "The band gap is indirect, from a point near k = (0.64, 0, 0.05) to the zone-boundary point k = (0, 1, 0). The least direct gap lies at the zone-boundary point k = (0, 1, 0). Here k is in the reciprocal axes of the conventional cell."]}, "run_times": {"relaxation_and_ground_state": ["The learned potential PET-OMat, first guess at the structure, which DFT may not use (14 atoms): 11 s on 4 vCPUs (AMD EPYC).", "r²SCAN single point, 2 runs (14 atoms): 12 s (36 k-points, spin-polarised) and 29 s (160 k-points) on 4 vCPUs.", "r²SCAN relaxation (14 atoms, 36 k-points, 6 steps): 21 s on 4 vCPUs (Intel Xeon).", "r²SCAN single point with band energies (14 atoms, 36 k-points, bands at 76 k-points): 5 s on 16 vCPUs (AMD EPYC).", "r²SCAN single point with band energies (14 atoms, 36 k-points, bands at 23 k-points): 20 s on 4 vCPUs (Intel Xeon).", "Together these used 7.5 vCPU-minutes."]}}